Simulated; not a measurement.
{"property": "capture of carriers at a defect's level", "host": "wurtzite AlN", "formula": "AlN", "space_group": "P6_3mc", "defect": "Ge on a site of Al next to Mg on a site of Al", "symbol": "Ge_Al–Mg_Al", "level": "(-1/-2)", "series": ["Capture at the levels of Ge_Al–Mg_Al in wurtzite AlN", "Capture at the (-1/-2) level of Ge_Al in wurtzite AlN, alone and with a neighbouring defect", "Capture at the (-1/-2) level of Mg_Al in wurtzite AlN, alone and with a neighbouring defect"], "method": "Every value is calculated by DFT, and not measured, in our plane-wave PAW DFT code. Each is under its method's name: the screened hybrid HSE06; DD-r²SCAN, which is r²SCAN with a share of 1/ε∞ = 0.236 of unscreened exact exchange; the middle-range hybrid HISS; or plain r²SCAN, whose gap is too narrow. The cell has 160 sites, on r²SCAN's lattice, with one mean-value k-point and smooth cutoffs centred on 480 eV (HSE06 and HISS) and 510 eV (DD-r²SCAN and r²SCAN). Each charge's start came from a search of many sites, shapes and spins in r²SCAN and HSE06, on an earlier build. HSE06 relaxed those starts. To find two states that a downhill path joins, one charge's structure is then given the other charge and relaxed. Each method relaxed both states at those spins, and followed each along the line through the minima, with closed shells kept unpolarised. Lower electronic states were searched for at both minima's structures, and not at the other points. The points take a looser SCF tolerance than the default, which moved a test's energy by under 0.2 meV. Where the carrier leaves its orbital on the defect, the difference of the two curves is extended as a straight line. Levels have Kumagai and Oba's correction (Phys. Rev. B 89, 195205), and count from that method's own band edges. The ions beyond the cell are added, as a second vibration that a point charge displaces, to the relaxation energies, Huang–Rhys factors, light, barriers and cross-sections. Cross-sections follow Alkauskas, Yan and Van de Walle (Phys. Rev. B 90, 075202), on each method's anharmonic curves. All take HSE06's electron–phonon coupling with the bands within 26 meV of the edge, uncorrected for the cell's charge, and a point charge's Sommerfeld factor at HSE06's harmonic mean mass. That analysis is by our own code. There is no spin–orbit coupling, dispersion term, vibrational entropy or narrowing of the gap by vibrations.", "lab_check": {"result": "This kind missed most of the marks that were set before it was compared with measurements. Only its levels passed. The figures are HSE06's, mostly for Si, Ge and GaN, and no gate oxide or silicon nitride was checked.", "levels": "Passed in HSE06 and DD-r²SCAN, and missed in the other two. 55 of 57 were found, and missed by 0.13 eV on average (10% of the gap), and by up to 0.67. DD-r²SCAN's missed by 0.13, HISS's by 0.18 and r²SCAN's by 0.28. Differences within a host missed by 0.14 eV, which is 90% of their mean size, though those over 0.2 eV had the right sign in 93% of pairs. The only three in oxides (Ga₂O₃ and ZnO) were all about 0.4 eV too shallow (34 to 71% of their depth). HSE06's gaps of GaN and AlN are 8% too narrow, and the other hybrids' 5 to 16% too wide. Oxides' gaps may be further off.", "relaxation_energies": "Missed. 20 were too large by 0.17 eV on average (53% of the measured mean), as an offset and not a factor, and the other hybrids' were larger still. In GaN about 0.07 eV of that comes from how the measured ones are defined. Changes within a host were good to 28%, and those over 0.1 eV had the right sign in 96% of pairs. Ten phonon energies were 37% too low, largely as they leave out the ions beyond the cell.", "light": "Missed. All 16 energies were too low, by 0.45 eV on average (17%; DD-r²SCAN's missed by 12% and HISS's by 11%) and by up to 1.3 in ZnO, though changes over 0.2 eV within a host all had the right sign. Ten widths in GaN were within 11% on average, but their order was unreliable.", "cross_sections": "Missed badly. 30 of 44 got a value. The 16 that release under three times their relaxation energy were off by a median factor of 10, and by up to 10⁵. The other 14 were off by a median factor of about 6,000, and by up to 10¹⁰ or more, nearly all too low, as were all 7 at attractive centres.", "barriers": "Missed. The cross-sections' own had a value for only 11, which missed by 0.02 eV on average, or as much as their size. Of the 16 classical barriers on the curves, 8 were under 0.1 eV, and the rest were 0.12 to 2.3 eV. So a high barrier or a small cross-section here doesn't show that the real capture is slow."}, "known_error": "A random sample, of 69 levels of 25 defects, was repeated in HSE06 in a cell about twice as large, at one k-point. In gaps over 2 eV the levels moved by 0.3% of the gap on average, the relaxation energies by 1.5% of their mean and the barriers by 5% of theirs. In narrower gaps those were 1.3%, 7% and 27%, the last mostly in a few cases. Cross-sections typically moved under twofold, but at worst by over 10⁵ (in Ge). By the later, fuller set of those repeats, about one in nine distances between the minima, and one in seven Huang–Rhys factors, moved by 10% or more. Searching 26 crossings in all coordinates changed their barriers by about 20% of their mean, and lowered 5 by over 0.1 eV. In a small cell, VASP's HSE06 repeated 172 sums of the two relaxation energies to 0.3% of their mean in the wider gaps, and to 0.5% in the narrower. In one more it ended in another electronic state, and was 55% higher. A barrier that rests on an extended curve is rough. Searching 61 defects again, with three times the random moves, found a lower state at 7 of their 183 stable charges (4%).", "definitions": "Q is the mass-weighted distance along the straight line from the higher charge's minimum (x = 0) to the lower's (x = 1). A charge's relaxation energy is its energy at the other's structure above its own minimum. Its phonon energy is from the cell's curvature along Q about that minimum, and its Huang–Rhys factor counts the phonons in its relaxation. A barrier on the curves is the least classical energy at which the two states meet, with the carrier at its band's edge. Tunnelling or a crossing off the line can make a real activation energy far lower, and a repulsive centre's field adds to it. Marcus's is (released − λ)²/4λ, for the mean relaxation energy λ, where the two are within twofold. A capture is inverted if it releases more than the final charge's relaxation energy. Light's energies are vertical ones, between the level and that band's edge. They're given where they lie in the gap and both charges keep the carrier on the defect, and don't show that it glows. A width is at half height, for a Gaussian. It takes one vibration along the line for all those in the cell, and so is narrower than they would give wherever soft and stiff ones both take part. A cross-section is for direct capture by many phonons alone, into one final structure, and is the coefficient over √(3kT/m), with the density-of-states mass. It leaves out capture through excited or hydrogen-like states, other vibrations, Auger capture and light, so a real one can be far larger. The carrier is taken to be in its band, though many oxides trap holes by themselves. A host's atom between the sites, with an empty site beside it, has sometimes just swung aside by about 1 Å, with its bonds whole. A small v is a vacancy.", "notes_with_values_in_HSE06_unless_they_name_another_method": ["Some of these results are doubtful; see the notes after them."], "band_gap_eV": {"HSE06": 5.59, "DD-r²SCAN": 6.65, "HISS": 6.62, "r²SCAN": 4.91}, "level_above_valence_band_eV": {"HSE06": 4.74, "DD-r²SCAN": 5.31, "HISS": 5.24, "r²SCAN": 4.21}, "distance_between_the_minima_u½Å": {"HSE06": 3.98, "DD-r²SCAN": 4.09, "HISS": 4.12, "r²SCAN": 3.9}, "longest_move_of_an_atom_Å": {"HSE06": 0.77, "DD-r²SCAN": 0.79, "HISS": 0.8, "r²SCAN": 0.75}, "part_of_each_relaxation_energy_from_ions_beyond_the_cell_eV": 0.2, "states": [{"charge": -1, "net_spin_μB": 1, "structure_in_HSE06": "One Ge lies on a 4-fold site of Al, with 4 N at 1.90 to 2.00 Å. One Mg lies on a 4-fold site of Al, with 4 N at 2.02 to 2.06 Å. Those two atoms are 3.25 Å apart.", "relaxation_energy_eV": {"HSE06": 1.42, "DD-r²SCAN": 1.44, "HISS": 1.48, "r²SCAN": 1.35}, "phonon_energy_meV": {"HSE06": 41, "DD-r²SCAN": 41, "HISS": 42, "r²SCAN": 39}, "Huang_Rhys_factor": {"HSE06": 32.0, "DD-r²SCAN": 32.0, "HISS": 32.0, "r²SCAN": 32.0}}, {"charge": -2, "net_spin_μB": 0, "structure_in_HSE06": "One Ge lies on a 4-fold site of Al, with 3 N at 1.93 to 2.02 Å. One Mg lies on a 4-fold site of Al, with 4 N at 2.02 to 2.05 Å. Those two atoms are 3.12 Å apart. Of the host's other atoms, these have drawn together: N–Al from 3.08 to 1.96 Å.", "relaxation_energy_eV": {"HSE06": 1.64, "DD-r²SCAN": 1.82, "HISS": 1.94, "r²SCAN": 1.54}, "phonon_energy_meV": {"HSE06": 56, "DD-r²SCAN": 57, "HISS": 58, "r²SCAN": 55}, "Huang_Rhys_factor": {"HSE06": 28.0, "DD-r²SCAN": 30.0, "HISS": 32.0, "r²SCAN": 26.0}}], "electron_capture": {"reaction": "Ge_Al–Mg_Al(-1) + e⁻ → Ge_Al–Mg_Al(-2)", "centre": "repulsive", "energy_released_eV": {"HSE06": 0.85, "DD-r²SCAN": 1.34, "HISS": 1.38, "r²SCAN": 0.7}, "Marcus's_barrier_eV": {"HSE06": 0.08, "DD-r²SCAN": 0.01, "HISS": 0.02, "r²SCAN": 0.1}, "absorbed_light_that_frees_the_carrier_eV": {"HSE06": 2.26, "DD-r²SCAN": 2.77, "HISS": 2.85, "r²SCAN": 2.05}, "direct_multiphonon_cross_section_at_300_K_cm²": {"HSE06": 7.7e-19, "DD-r²SCAN": 6.6e-17, "HISS": 2.8e-17, "r²SCAN": 3.3e-19}, "its_range_among_the_hybrids_in_decades": 1.9, "in_HSE06": {"coupling_eV_per_u½Å": 0.092, "coupling_taken_at": "Ge_Al–Mg_Al(-2)", "Sommerfeld_factor_at_300_K": 0.0077, "coefficient_at_300_K_cm³_per_s": 1.6e-11, "cross_section_cm²": {"150 K": 2.1e-21, "450 K": 9.6e-18}, "its_activation_energy_near_300_K_eV": 0.18}}, "hole_capture": {"reaction": "Ge_Al–Mg_Al(-2) + h⁺ → Ge_Al–Mg_Al(-1)", "centre": "attractive", "energy_released_eV": {"HSE06": 4.74, "DD-r²SCAN": 5.31, "HISS": 5.24, "r²SCAN": 4.21}, "barrier_on_the_curves_eV": {"HSE06": "over 2.5", "DD-r²SCAN": "over 2.5", "HISS": "over 2.5", "r²SCAN": "over 2.5"}, "Marcus's_barrier_eV": {"HSE06": 1.69, "DD-r²SCAN": 2.08, "HISS": 1.82, "r²SCAN": 1.32}, "emitted_light_eV": {"HSE06": 3.33, "DD-r²SCAN": 3.88, "HISS": 3.77, "r²SCAN": 2.86}, "its_width_at_0_K_eV": {"HSE06": 0.5, "DD-r²SCAN": 0.51, "HISS": 0.51, "r²SCAN": 0.5}, "doubts_on_the_cross_section": "In HSE06 the capture releases over three times its relaxation energy, where one vibration gives far too little, and other routes usually take over. An attractive centre often captures much faster through its hydrogen-like states.", "direct_multiphonon_cross_section_at_300_K_cm²": {"HSE06": "under 1e-24", "DD-r²SCAN": "under 1e-24", "HISS": "under 1e-24", "r²SCAN": "under 1e-24"}, "in_HSE06": {"coupling_eV_per_u½Å": 0.055, "coupling_taken_at": "Ge_Al–Mg_Al(-1)", "Sommerfeld_factor_at_300_K": 32.0}}, "agreement_between_methods": {"the_level_lies": {"in the gap's upper half": "HSE06, DD-r²SCAN, HISS and r²SCAN"}, "the_lower_barrier_on_the_curves_is": {"the electron's": "HSE06, DD-r²SCAN, HISS and r²SCAN"}, "the_electron's_capture_is": {"not inverted": "HSE06, DD-r²SCAN, HISS and r²SCAN"}, "the_hole's_capture_is": {"inverted": "HSE06, DD-r²SCAN, HISS and r²SCAN"}, "range_of_λ_among_the_hybrids_as_percent_of_its_mean": 11}, "atoms_in_HSE06": {"orbital_that_takes_the_carrier": "By Löwdin's projections at x = 0.43 and one k-point, which can make like atoms differ, it has 33% on Ge1 (mostly s), 20% on N4 (mostly p), 10% on N2 (mostly p) and 10% on N3 (mostly p), and 4% on the half of the atoms that is furthest from the defect.", "bonds_and_near_distances_that_change_most_Å_from_-1_to_-2": ["N4–Al3 2.943 → 1.963", "N4–Ge1 2.004 → 2.753", "Al3–N9 1.902 → 2.054", "N4–Al2 1.888 → 1.816", "Al1–N4 1.884 → 1.816", "N8–Al3 1.894 → 1.954"], "columns": "atom | place at x = 0, in Å from the defect's middle | move to x = 1, in Å | moments at x = 0 and 1, in μB | Bader charges likewise", "nearest_atoms": ["Ge1 | 1.62 0.03 0.03 | -0.12 -0.07 0.01 | 0.26 0.00 | 1.58 1.06", "Mg1 | -1.62 -0.03 -0.03 | 0.01 -0.02 0.00 | 0.00 0.00 | 1.69 1.68", "N1 | 0.12 -0.95 -0.61 | -0.09 -0.06 -0.13 | 0.00 0.00 | -2.20 -2.23", "N2 | 3.11 -1.06 -0.71 | -0.02 0.08 -0.04 | 0.14 0.00 | -2.26 -2.29", "N3 | 1.38 1.87 -0.70 | 0.06 -0.05 -0.04 | 0.14 0.00 | -2.25 -2.29", "N4 | 1.41 -0.07 2.02 | 0.02 0.02 0.77 | 0.12 0.00 | -2.26 -2.48", "N5 | -1.67 1.89 -0.65 | 0.03 -0.02 0.01 | 0.00 0.00 | -2.46 -2.47", "N6 | -3.30 -0.99 -0.65 | -0.01 0.00 -0.01 | 0.00 0.00 | -2.47 -2.47", "N7 | -1.66 -0.05 2.02 | 0.02 -0.01 0.01 | 0.00 0.00 | -2.47 -2.47", "Al1 | 3.01 -0.95 2.50 | -0.01 0.01 0.08 | 0.01 0.00 | 2.48 2.48", "Al2 | 1.44 1.76 2.50 | 0.01 0.00 0.09 | 0.01 0.00 | 2.48 2.48", "N8 | 1.45 1.76 4.39 | 0.01 0.13 0.11 | 0.00 0.00 | -2.49 -2.48", "Al3 | 1.44 -0.05 4.96 | 0.01 0.00 -0.21 | 0.01 0.00 | 2.48 2.50", "N9 | 1.45 -0.04 6.86 | 0.01 0.00 -0.06 | 0.00 0.00 | -2.48 -2.47"]}, "curves_in_HSE06": {"columns": "x | Q in u½Å | the cell's energy in eV above its own minimum, of Ge_Al–Mg_Al(-1) | of Ge_Al–Mg_Al(-2). Brackets mark a point that the curve leaves out, as one charge's electrons are changing their state there or before it, and a dash one that wasn't obtained.", "points": ["-0.60 | -2.40 | 2.665 | (4.520)", "-0.49 | -1.93 | 1.451 | (3.277)", "-0.35 | -1.40 | 0.628 | (2.400)", "-0.27 | -1.06 | 0.318 | 2.039", "0.00 | 0.00 | 0.000 | 1.440", "0.14 | 0.57 | 0.046 | 1.243", "0.29 | 1.14 | 0.145 | 1.037", "0.43 | 1.71 | 0.267 | 0.800", "0.57 | 2.27 | 0.413 | 0.542", "0.71 | 2.84 | 0.599 | 0.292", "0.86 | 3.41 | 0.850 | 0.089", "1.00 | 3.98 | 1.216 | 0.000", "1.19 | 4.73 | 2.047 | 0.261", "1.28 | 5.08 | 2.668 | 0.642", "1.38 | 5.49 | 3.748 | 1.462", "1.47 | 5.85 | 5.166 | 2.677"]}, "host_crystal": {"primitive_cell_Å": ["3.1071 0.0000 0.0000", "-1.5536 2.6908 0.0000", "0.0000 0.0000 4.9789"], "supercell_matrix": [[-4, 0, 0], [1, -2, 2], [2, 5, 0]], "nearest_image_Å": 12.4, "means_over_directions_in_r²SCAN": {"optical_permittivity": 4.24, "static_permittivity": 8.23, "mean_longitudinal_optical_phonon_meV": 113}, "masses_of_one_band_and_valley_in_HSE06": {"electron": {"density_of_states": 0.3, "harmonic_mean": 0.3}, "hole": {"density_of_states": 1.6, "harmonic_mean": 0.64}}}, "notes_on_the_results": {"notes_with_values_in_HSE06_unless_they_name_another_method": ["Ge_Al–Mg_Al(-1) is never the lowest charge (a negative U), by at least 0.45 eV: 0 and -2 are equal at 5.19 eV from the valence band's edge.", "In the search for starts this pair at -2 lay above its separated parts at every Fermi level, so there it isn't bound, and would last only while they can't move.", "In HSE06, DD-r²SCAN, HISS and r²SCAN an atom moves by over 0.6 Å, so one straight vibration describes the change only roughly."]}, "run_times": ["HSE06 relaxation and search for lower electronic states in our DFT code, 3 runs (160 atoms): 19 to 30 s each on one H100.", "HSE06 in our DFT code: both charges' relaxations, the points of both curves, and the searches for lower electronic states (160 atoms): 157 s on one H100.", "HSE06 relaxation of the perfect supercell, and band edges in the primitive cell, in our DFT code (160 atoms): 16 s on one H200.", "HSE06 electron–phonon couplings with the band edges in our DFT code (160 atoms): 76 s on one H100.", "DD-r²SCAN in our DFT code: both charges' relaxations, the points of both curves, and the searches for lower electronic states (160 atoms): 169 s on one H100.", "DD-r²SCAN relaxation of the perfect supercell, and band edges in the primitive cell, in our DFT code (160 atoms): 17 s on one H200.", "HISS in our DFT code: both charges' relaxations, the points of both curves, and the searches for lower electronic states (160 atoms): 203 s on one H100.", "HISS relaxation of the perfect supercell, and band edges in the primitive cell, in our DFT code (160 atoms): 34 s on one H200.", "r²SCAN in our DFT code: both charges' relaxations, the points of both curves, and the searches for lower electronic states (160 atoms): 663 s on 32 vCPUs (AMD EPYC 9755).", "r²SCAN relaxation of the perfect supercell, and band edges in the primitive cell, in our DFT code (160 atoms): 12 s on one H200."]}